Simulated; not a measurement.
{"material": "amorphous Si₅₈Ca₁₆Ti₁₅Al₁₁ oxide", "nominal_atomic_percent": {"Al": 3.95, "Ca": 5.75, "O": 64.09, "Si": 20.83, "Ti": 5.39}, "how_its_cells_were_made": "The learned potential PET-MAD-S 1.6 cooled 6 melts of about 101 atoms (starting temperature 3600 to 4400 K) at 78 to 96 K/ps, with its pressure corrected to DFT's, to 45% of their starting temperature, and then to 300 K in a few ps. VASP, in r²SCAN+rVV10 without spin, then relaxed each glass's atoms and volume at 0 K. Springs kept the hot anions from pairing. So fast a quench leaves more disorder than a real glass has, and the composition may really crystallise or unmix.", "cell": "Number 2 of 6. One cell's values scatter about the glass's.", "atoms_in_the_cell": {"Al": 4, "Ca": 6, "O": 66, "Si": 21, "Ti": 6}, "structure": {"method": "A learned potential's quench, last relaxed in r²SCAN+rVV10 by our DFT code.", "cubic_cell_side_angstrom": 11.15, "positions_angstrom": {"Al": [[5.81, 5.09, 0.92], [7.12, 1.85, 3.93], [10.18, 5.7, 9.24], [0.35, 10.78, 5.71]], "Ca": [[2.47, 7.0, 6.17], [2.86, 4.27, 2.84], [5.91, 7.7, 6.1], [4.74, 5.68, 8.72], [5.22, 1.69, 8.27], [10.61, 9.48, 9.44]], "O": [[7.47, 9.61, 1.97], [3.94, 1.81, 0.24], [9.53, 9.57, 3.44], [11.1, 4.38, 9.82], [9.55, 4.07, 1.28], [1.02, 3.81, 1.09], [10.52, 1.14, 5.24], [3.43, 9.91, 3.39], [5.19, 3.07, 6.51], [5.25, 0.07, 1.88], [7.2, 0.93, 7.29], [4.24, 0.53, 6.48], [9.35, 10.77, 8.02], [0.05, 6.47, 5.29], [8.45, 10.6, 10.86], [4.96, 8.35, 1.37], [8.23, 10.43, 5.3], [8.21, 2.42, 5.15], [6.64, 6.62, 8.0], [3.67, 3.77, 4.78], [0.1, 7.12, 9.19], [5.46, 6.3, 10.89], [0.75, 11.04, 10.46], [1.77, 6.01, 10.88], [2.07, 8.6, 9.87], [6.24, 4.85, 4.88], [6.08, 0.61, 10.6], [0.28, 4.67, 3.28], [3.74, 8.9, 6.34], [2.02, 0.44, 1.78], [6.66, 9.59, 6.95], [4.94, 3.52, 9.57], [8.49, 7.51, 5.85], [9.57, 2.2, 7.42], [6.13, 0.62, 4.96], [10.19, 4.01, 5.7], [10.65, 2.25, 2.76], [5.46, 2.38, 3.58], [0.84, 10.71, 3.94], [1.09, 9.2, 1.28], [2.91, 1.27, 4.1], [6.38, 5.71, 2.44], [8.64, 6.15, 9.92], [8.59, 5.55, 4.1], [6.43, 9.29, 4.02], [11.09, 7.2, 2.76], [4.42, 5.8, 6.4], [2.6, 6.47, 8.39], [10.62, 9.36, 6.22], [8.12, 1.77, 0.92], [2.47, 3.57, 10.17], [4.64, 8.38, 9.79], [8.78, 8.27, 8.39], [7.04, 4.04, 0.33], [8.22, 0.54, 3.22], [9.55, 8.51, 0.65], [7.03, 8.42, 10.86], [7.62, 3.43, 2.87], [3.56, 10.45, 8.52], [3.74, 10.42, 11.06], [1.79, 10.76, 6.61], [10.63, 10.99, 1.65], [9.28, 5.78, 7.61], [2.25, 6.24, 3.9], [4.23, 4.25, 0.96], [8.2, 1.65, 9.5]], "Si": [[8.09, 3.36, 1.26], [10.88, 3.71, 2.1], [3.33, 10.37, 6.87], [4.73, 0.44, 0.4], [4.86, 4.44, 5.67], [1.25, 4.45, 10.73], [8.66, 1.04, 8.07], [3.95, 3.31, 10.79], [7.2, 4.94, 3.58], [8.11, 9.25, 0.54], [9.64, 2.5, 5.83], [0.67, 6.19, 3.79], [8.13, 6.77, 8.51], [2.34, 11.13, 3.32], [5.52, 7.88, 11.06], [7.7, 0.88, 10.8], [3.44, 9.47, 9.78], [1.68, 7.02, 9.56], [7.93, 10.01, 3.59], [0.95, 10.8, 0.83], [6.87, 10.94, 6.14]], "Ti": [[4.45, 1.87, 4.98], [10.68, 8.8, 2.09], [5.12, 9.6, 2.69], [8.9, 9.07, 6.69], [9.54, 5.79, 5.69], [10.18, 0.58, 3.26]]}}, "density": {"method": "The volume that VASP's r²SCAN+rVV10 gave after the learned potential's quench.", "known_error": "It was 4% from the measured density (root mean square) in 45 oxide glasses and dense films.", "g_per_cm3": 2.73}, "thermal_conductivity": {"method": "Calculated by the harmonic theory of Allen and Feldman, in r²SCAN+rVV10 without spin, by our plane-wave PAW DFT code. That relaxed the cell's atoms again at its volume, to 0.003 eV/Å, and found its force constants by perturbation theory, at 500 eV and Γ. They were interpolated to 4×4×4 wavevectors, with the long-ranged forces of the Born charges. A mode's diffusivity sums its couplings to the others by the heat flux, and we gave that sum's delta function a Gaussian's standard deviation of 1.3 meV, which is four spacings of the lower half of the modes. The modes have Bose–Einstein statistics, and the structure is frozen at every temperature. Anharmonicity, the long free paths of sound waves, any electrons' heat and a film's interfaces are left out.", "known_error": "It usually reads low, and it failed its check on films. For about 55 bulk oxide glasses at room temperature, it gave a median 0.8 of the measured value, and 0.65 to 1.1 for eight in ten. About a quarter of those were measured as diffusivities, which we multiplied by our own heat capacities. For 19 oxide and nitride films the median was 0.8 too, but that range was 0.5 to 1.6, and it predicted the changes between one laboratory's films no better than assuming none. In–Zn and In–Ga–Zn oxides read 0.45 to 0.75, and no oxide of Hf or Zr could be checked. Other temperatures are nearly unchecked, and the cold values can be much lower still, as Si₃N₄'s was at 100 K.", "at_300_k_w_per_m_k": 0.859, "along_x_y_and_z_at_300_k_w_per_m_k": [0.89, 0.882, 0.806], "by_temperature_w_per_m_k": {"100 K": 0.444, "150 K": 0.609, "200 K": 0.721, "250 K": 0.8, "300 K": 0.859, "400 K": 0.939, "500 K": 0.988, "600 K": 1.02}}, "dielectric_response": {"method": "Perturbation theory in r²SCAN+rVV10 by our DFT code, on a shifted 2×2×2 mesh, with the ions' part from the harmonic modes at Γ. One soft mode can dominate that part in a cell.", "known_error": "These weren't themselves checked against measurements. In 356 oxide cells both constants were a median 2% above those of a method in VASP, whose static constant erred by about 25% against measured oxides. That one was 1.6 to 1.8 times too high for five of nine films with much La or Zr, and only 0.4 to 0.6 of the four highest measured constants, those of Nb₂O₅, SrTa₂O₆, LaLuO₃ and a bismuth borate.", "electronic_dielectric_constant": 2.77, "static_dielectric_constant": 7.52, "mean_born_charges_e": {"Al": 2.76, "Ca": 2.43, "O": -1.8, "Si": 3.29, "Ti": 3.99}}, "run_times": ["r²SCAN+rVV10 relaxation, perturbation theory with a field and Allen–Feldman sums in our DFT code (103 atoms): 442 s on 16 vCPUs (AMD EPYC)."]}